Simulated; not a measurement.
{"formula": "Cs5BiF2", "space_group": "Cmcm", "property": "Bader charges", "method": {"name": "r²SCAN+rVV10, with Bader's analysis of the density", "program": "our DFT code", "known_error": "In our tests on over 100 crystals, our DFT code's and VASP's mean charges of an element differed by 0.01 e in the median, and by about 0.3 e at most, in perchlorates, where our DFT code's match a calculation with all the electrons."}, "notes": ["Sites are numbered by element in the order of the structure's list, and are given only where an element's atoms differ by 0.05 e or more.", "A Bader charge is not an oxidation state: in a salt it's usually smaller, and in an alloy it also counts how the atoms share the space.", "Our own script averages the atoms' charges, and gives any maximum of the density on a bond between two like atoms of a non-metal or metalloid to those atoms.", "The values leave out spin–orbit coupling.", "The remaining notes are on the crystal's structure and ground state.", "The ground state's two gaps alone don't show whether spin–orbit coupling has inverted the bands.", "Without spin–orbit coupling, the gap in r²SCAN+rVV10 of a compound of Pb, Bi or Po can be far wider than the real one, as it is in PbTe and Bi₂Te₃.", "With spin–orbit coupling a gap in r²SCAN+rVV10 is usually too narrow, unless the bands are inverted, so it needn't be nearer the real one than the gap without."], "caution": "The crystal's structure or ground state is in some doubt; see the notes after the results.", "structure": {"cell": {"a": 6.361, "b": 13.794, "c": 14.942}, "sites": [["Cs", "4c", 0, 0.2984, 0.25], ["Cs", "8f", 0, 0.155, 0.531], ["Cs", "8f", 0, 0.4543, 0.6176], ["Bi", "4c", 0, 1.0069, 0.25], ["F", "8f", 0, 0.3455, 0.0475]], "relaxed_in": "r²SCAN+rVV10", "starting_structure": "a calculated one from the Alexandria database"}, "values": {"mean_charges_e": {"Cs": 0.72, "Bi": -1.83, "F": -0.89}, "charges_of_unlike_sites_e": {"Cs1": 0.7, "Cs2": 0.76, "Cs3": 0.69}, "mean_basin_volumes_Å3": {"Cs": 42.4, "Bi": 75.2, "F": 18.6}}, "ground_state": {"method": "r²SCAN+rVV10", "program": "our DFT code", "energy_above_hull_meV_per_atom": 54, "magnetic_order": "none"}, "notes_on_the_results": {"notes": ["The remaining notes are on the crystal's structure and ground state.", "The crystal's relaxation moved far from the starting structure."]}, "run_times": {"this_property": ["Our DFT code, r²SCAN+rVV10 single point with Bader charges (16 atoms, 80 k-points): 23 s on 16 vCPUs (Intel Xeon)."]}}